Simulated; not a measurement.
{"formula": "Sr(OH)Cl·2H2O", "space_group": "P4/nmm", "property": "relaxed structure and formation energy", "method": {"name": "r²SCAN+rVV10", "program": "dft", "known_error": "On layered crystals in our tests, it missed measured formation enthalpies by 0.08 eV per atom and volumes by 1.9% on average. Its competing phases and elements may have used any of our builds. Put on one zero, their energies agreed within 0.13 meV per atom in nine of ten, but about one magnetic run in fifty ended in another state."}, "notes": ["A learned potential took the relaxation's first steps, and DFT finished it. No distortion of lower symmetry was looked for, except any that an order of spins or orbitals brings, so the crystal may be unstable against one.", "The hull is built from a list of measured and predicted phases of these elements, in the same method. Most of those were relaxed by a learned potential and then loosely by DFT, which in a few left the potential's cell as it was.", "The formation energy leaves out zero-point energy, which matters with so much hydrogen.", "A label such as O1 counts that element's sites, in the structure's order.", "Our list of phases has no other structure of this formula, so none was compared.", "The gap in r²SCAN+rVV10 is typically 20 to 30% too narrow, by our tests."], "structure": {"origin_choice": 2, "cell": {"a": 4.338, "c": 11.004}, "sites": [["Sr", "2c", 0.25, 0.25, 0.1787], ["O", "2c", 0.25, 0.25, 0.5642], ["O", "4f", 0.75, 0.25, 0.3118], ["H", "2c", 0.25, 0.25, 0.4769], ["H", "8i", 0.25, 0.5663, 0.6321], ["Cl", "2c", 0.25, 0.25, 0.9083]], "relaxed_in": "r²SCAN+rVV10", "before_relaxation": {"source": "a calculated one from the Open Quantum Materials Database", "space_group": "P4/nmm", "origin_choice": 2, "cell": {"a": 4.329, "c": 11.042}, "sites": [["Sr", "2c", 0.25, 0.25, 0.1769], ["O", "2c", 0.25, 0.25, 0.5659], ["O", "4f", 0.75, 0.25, 0.3105], ["H", "2c", 0.25, 0.25, 0.4784], ["H", "8i", 0.25, 0.5638, 0.6329], ["Cl", "2c", 0.25, 0.25, 0.9103]]}}, "values": {"formation_energy_eV_per_atom": -1.611, "energy_above_hull_meV_per_atom": 2, "cohesive_energy_eV_per_atom": 3.96, "band_gap_eV": 5.72, "gap_is_direct": true, "least_direct_gap_eV": 5.72, "density_g_per_cm3": 2.82, "volume_Å3_per_atom": 10.35, "magnetic_order": "none", "dimensions_of_bonding": 2, "is_polar": false, "nearest_neighbours_Å": {"O–H": 0.96, "Sr–O": 2.62, "Sr–Cl": 2.98}, "neighbours": {"Sr": "4 O at 2.62 Å and 5 Cl (1 at 2.98 and 4 at 3.21 Å)", "O1": "1 H at 0.96 Å", "O2": "2 H at 1.01 Å (104° apart) and 2 Sr at 2.62 Å (Sr–O–Sr 112°)", "H1": "1 O at 0.96 Å, facing 4 O at 2.83 Å (O–H···O 130°, beyond van der Waals contact)", "H2": "1 O at 1.01 Å, facing 1 O at 1.56 Å (O–H···O 171°)", "Cl": "5 Sr (1 at 2.98 and 4 at 3.21 Å)"}, "lowest_mixture_of_other_formulas": [{"formula": "Sr(OH)Cl·4H2O", "space_group": "P-1", "share_of_atoms": 0.8, "formation_energy_eV_per_atom": -1.416, "structure_is_from": "the Materials Project"}, {"formula": "Sr(OH)Cl", "space_group": "P6_3mc", "share_of_atoms": 0.2, "formation_energy_eV_per_atom": -2.399, "structure_is_from": "the Materials Project"}], "energy_above_that_mixture_meV_per_atom": 2}, "notes_on_the_results": {"notes": ["Through its 4 O and 5 Cl, Sr shares faces with 4 Sr, edges with 4 Sr, and corners with 4 Sr.", "The strongest bonds, judged by their lengths, form layers and separate OH groups, and the shortest contact between those is O–H at 1.56 Å. Between atoms other than H it is O–O at 2.56 Å.", "The formation energy is relative to fcc Sr (ferromagnetic in r²SCAN+rVV10, unlike the real metal; the moments lower that metal by about 8 meV per Sr atom), O₂ molecules, H₂ molecules and Cl₂ molecules.", "No moments survive from a start with parallel spins.", "The band gap is direct, at Γ."]}, "run_times": {"relaxation_and_ground_state": ["The learned potential PET-MAD, first guess at the structure, which DFT may not use (20 atoms): 16 s on 4 vCPUs (AMD EPYC).", "r²SCAN+rVV10 single point (20 atoms, 50 k-points, spin-polarised): 15 s on 4 vCPUs (Intel Xeon).", "r²SCAN+rVV10 relaxation, 2 runs (20 atoms): 9 s (50 k-points, 10 steps) and 9 s (196 k-points, 2 steps) on 16 vCPUs (Intel Xeon).", "r²SCAN+rVV10 single point with band energies (20 atoms, 50 k-points, bands at 40 k-points): 7 s on 16 vCPUs (Intel Xeon).", "r²SCAN+rVV10 single point with band energies (20 atoms, 50 k-points, bands at 3 k-points): 10 s on 4 vCPUs (Intel Xeon).", "Together these used 9.4 vCPU-minutes."]}}